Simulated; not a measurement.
{"formula": "C11H11Cl4N3OPd", "space_group": "P-1", "property": "spin–orbit splittings at the band edges", "method": {"name": "r²SCAN with spin–orbit coupling", "program": "dft", "known_error": "In our tests on 11 semiconductors with no atom heavier than tellurium, r²SCAN's split-off energies were typically 5% under the measured ones (in Carrier and Wei, arXiv:cond-mat/0403409), while its gaps are usually too narrow, and its spin splittings have had only one test against measurement (Sakano et al., arXiv:1205.3005)."}, "notes": ["The bands, and so the gap, were made self-consistent with spin–orbit coupling, with no atom moved.", "The crystal has an inversion, which with time reversal keeps every level twofold, so no band's spins are split.", "Coordinates of k are in the reciprocal axes of the conventional cell."], "caution": "The crystal's structure or ground state is in some doubt; see the notes after the results.", "structure": {"cell": {"a": 6.827, "b": 8.078, "c": 13.589, "alpha": 103.35, "beta": 93.06, "gamma": 105.91}, "sites": [["Pd", "2i", 0.0329, 0.3119, 0.2658], ["C", "2i", 0.1668, 0.3215, 0.9514], ["C", "2i", 0.224, 0.9734, 0.4881], ["C", "2i", 0.2343, 0.4886, 0.017], ["C", "2i", 0.3008, 0.7996, 0.5932], ["C", "2i", 0.3198, 0.1268, 0.5615], ["C", "2i", 0.3256, 0.2046, 0.0659], ["C", "2i", 0.3476, 0.514, 0.1106], ["C", "2i", 0.4001, 0.9488, 0.6696], ["C", "2i", 0.409, 0.1165, 0.6547], ["C", "2i", 0.393, 0.3697, 0.1356], ["C", "2i", 0.4223, 0.7027, 0.1747], ["O", "2i", 0.4195, 0.8248, 0.1367], ["N", "2i", 0.2152, 0.1862, 0.9779], ["N", "2i", 0.2154, 0.8144, 0.5056], ["N", "2i", 0.5024, 0.2753, 0.726], ["H", "2i", 0.0789, 0.2907, 0.8773], ["H", "2i", 0.1453, 0.7023, 0.448], ["H", "2i", 0.1727, 0.0617, 0.9267], ["H", "2i", 0.1546, 0.972, 0.414], ["H", "2i", 0.2036, 0.6002, -0.0052], ["H", "2i", 0.2915, 0.666, 0.5981], ["H", "2i", 0.3259, 0.254, 0.5463], ["H", "2i", 0.3576, 0.0866, 0.0783], ["H", "2i", 0.4691, 0.9352, 0.7393], ["H", "2i", 0.4749, 0.6142, 0.301], ["H", "2i", 0.4878, 0.3817, 0.2048], ["Cl", "2i", 0.041, 0.4171, 0.7081], ["Cl", "2i", 0.0833, 0.0349, 0.2439], ["Cl", "2i", 0.2005, 0.7971, 0.88], ["Cl", "2i", 0.2893, 0.4277, 0.4035]], "relaxed_in": "r²SCAN+rVV10", "starting_structure": "a measured one from the Crystallography Open Database"}, "values": {"r²SCAN_gap_without_the_coupling_eV": 1.71, "r²SCAN_gap_with_the_coupling_eV": 1.63, "valence_top_at": "near k = (0.12, 0.42, −0.25)", "conduction_bottom_at": "near k = (0.33, 0.17, 0.33)", "valence_spin_splitting_meV": 0, "valence_spin_splitting_coefficient_α_eV_Å": 0, "conduction_spin_splitting_meV": 0, "conduction_spin_splitting_coefficient_α_eV_Å": 0}, "ground_state": {"method": "r²SCAN+rVV10", "program": "dft", "energy_above_hull_meV_per_atom": 201, "magnetic_order": "none"}, "notes_on_the_results": {"notes": ["Without the coupling, neither edge is a threefold level that lies clear of the other bands, so no split-off energy is given.", "The remaining notes are on the crystal's structure and ground state.", "In our tests on crystals of molecules, so narrow a gap in r²SCAN+rVV10 was typically 25 to 40% narrower than HSE06's."]}, "run_times": {"this_property": ["r²SCAN single point, 2 runs (62 atoms): 14 s (18 k-points) and 28 s (64 k-points) on 16 vCPUs (Intel Xeon).", "r²SCAN single point with band energies, 3 runs (62 atoms, 18 k-points): from 16 s (bands at 15 k-points) to 40 s (bands at 94 k-points) on 16 vCPUs (Intel Xeon), summing to 88 s.", "r²SCAN+SOC single point with band energies (62 atoms, 18 k-points, with a search for the band edges over many further k-points): 64 s on 16 vCPUs (Intel Xeon).", "Together these used 52 vCPU-minutes."]}}